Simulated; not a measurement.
{"formula": "KCaAcBr6", "space_group": "P-31c", "property": "electric field gradients and quadrupole couplings", "method": {"name": "r²SCAN+rVV10", "program": "dft", "known_error": "In our tests on 74 crystals, 83 quadrupole couplings of various elements lay typically 10% from the measured ones, and within 25% four times in five, though small ones can be far off."}, "notes": ["The gradients are for atoms at rest. Vzz is the tensor's principal value of largest size. A coupling is the size of eQVzz/h, for the isotope's tabulated quadrupole moment Q (Stone, IAEA, INDC(NDS)-0833, 2021).", "We haven't compared a gradient at Ac with measurement, so the known error doesn't cover it.", "The values leave out spin–orbit coupling.", "The remaining notes are on the crystal's structure and ground state.", "The gap of a halide in r²SCAN+rVV10 is typically 25 to 35% too narrow, by our tests."], "values": {"sites": {"K": {"Vzz_1e21_V_per_m2": 0.35, "asymmetry": 0.0, "isotope": "39K", "quadrupole_coupling_size_MHz": 0.515, "highest_NQR_line_MHz": 0.258}, "Ca": {"Vzz_1e21_V_per_m2": 0.067, "asymmetry": 0.0, "isotope": "43Ca", "quadrupole_coupling_size_MHz": 0.066, "highest_NQR_line_MHz": 0.014}, "Ac": {"Vzz_1e21_V_per_m2": 8.02, "asymmetry": 0.0}, "Br": {"Vzz_1e21_V_per_m2": -6.78, "asymmetry": 0.03, "Vzz_axis": "at 84° to its shortest bond (to Ca)", "isotope": "79Br", "quadrupole_coupling_size_MHz": 50.6, "highest_NQR_line_MHz": 25.3}}}, "structure": {"cell": {"a": 7.675, "c": 13.424}, "sites": [["K", "2b", 0, 0, 0], ["Ca", "2c", "1/3", "2/3", 0.25], ["Ac", "2d", "2/3", "1/3", 0.25], ["Br", "12i", 0.0151, 0.3685, 0.127]], "relaxed_in": "r²SCAN+rVV10", "starting_structure": "a calculated one from the Alexandria database"}, "ground_state": {"method": "r²SCAN+rVV10", "program": "dft", "energy_above_hull_meV_per_atom": 81, "magnetic_order": "none"}, "notes_on_the_results": {"notes": ["Among the atoms of Br, Vzz lies along 6 different directions.", "By Löwdin's projections, Br's p orbital along the axis of Vzz holds 1.86 electrons, and the two across it 1.80 each on average. These counts move charge from anions to cations, so they compare only between sites with like neighbours, and to about 0.03 electron. In our tests an imbalance of under 0.2 electron followed the gradient poorly."]}, "run_times": {"this_property": ["r²SCAN+rVV10 single point with electric field gradients (18 atoms, 75 k-points): 17 s on 16 vCPUs (Intel Xeon).", "r²SCAN+rVV10 single point (18 atoms, 75 k-points): 18 s on 16 vCPUs (Intel Xeon).", "Together these used 9.3 vCPU-minutes."]}}